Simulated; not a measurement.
{"material": "amorphous Al₅₄Hf₄₆ oxynitride with 44% N", "nominal_atomic_percent": {"Al": 22.33, "Hf": 19.02, "N": 25.8, "O": 32.84}, "how_its_cells_were_made": "The learned potential PET-MAD-S 1.6 cooled 6 melts of about 100 atoms (starting temperature 4100 to 4500 K) at 91 to 99 K/ps, with its pressure corrected to DFT's, to 45% of their starting temperature, and then to 300 K in a few ps. VASP, in r²SCAN+rVV10 without spin, then relaxed each glass's atoms and volume at 0 K. Springs kept the hot anions from pairing. So fast a quench leaves more disorder than a real glass has, and the composition may really crystallise or unmix.", "cell": "Number 4 of 6. One cell's values scatter about the glass's.", "atoms_in_the_cell": {"Al": 21, "Hf": 19, "N": 25, "O": 32}, "structure": {"method": "A learned potential's quench, last relaxed in r²SCAN+rVV10 by our DFT code.", "cubic_cell_side_angstrom": 10.637, "positions_angstrom": {"Al": [[6.21, 5.72, 7.11], [7.28, 3.65, 8.04], [6.04, 2.69, 0.05], [0.23, 7.67, 5.98], [4.4, 8.57, 10.05], [8.04, 7.95, 6.28], [2.46, 0.6, 3.18], [10.24, 3.49, 7.29], [0.63, 1.0, 8.08], [7.55, 7.15, 0.39], [8.79, 1.53, 9.69], [5.05, 8.58, 7.04], [5.49, 2.85, 5.8], [2.69, 5.45, 2.85], [10.57, 5.02, 4.07], [0.53, 2.7, 2.37], [0.99, 7.29, 0.85], [1.34, 10.24, 0.64], [9.39, 5.13, 1.6], [3.96, 8.21, 3.9], [6.37, 8.34, 2.22]], "Hf": [[6.34, 0.32, 7.92], [9.94, 8.16, 3.15], [1.76, 6.48, 8.65], [4.68, 0.12, 1.57], [8.44, 3.17, 4.71], [2.23, 9.72, 5.97], [6.29, 10.17, 4.92], [0.85, 3.59, 9.84], [3.23, 6.31, 6.04], [7.28, 6.38, 3.89], [8.14, 0.82, 2.44], [5.09, 3.26, 3.06], [3.87, 3.66, 8.37], [9.65, 9.21, 8.8], [10.25, 0.29, 4.88], [3.48, 0.54, 9.19], [1.97, 3.09, 5.34], [4.2, 5.78, 0.37], [9.24, 6.31, 8.94]], "N": [[5.66, 7.58, 3.7], [5.95, 1.09, 6.05], [10.19, 2.33, 8.93], [4.82, 6.81, 7.19], [8.01, 7.46, 2.16], [4.86, 9.63, 8.58], [5.61, 7.62, 0.56], [6.81, 9.24, 6.67], [5.66, 3.97, 7.24], [6.41, 10.2, 2.57], [4.16, 9.26, 5.5], [2.91, 6.73, 4.11], [6.52, 3.76, 4.46], [9.55, 7.71, 7.28], [0.42, 7.42, 9.75], [8.87, 4.75, 3.32], [3.21, 9.93, 0.22], [4.33, 4.83, 2.18], [1.45, 4.05, 3.41], [0.15, 4.93, 8.43], [0.5, 9.11, 4.83], [1.86, 7.64, 6.88], [2.74, 4.47, 6.79], [8.34, 8.05, 9.7], [1.67, 0.95, 4.76]], "O": [[10.42, 3.99, 5.51], [8.44, 5.54, 0.18], [10.54, 6.44, 1.97], [10.26, 10.61, 6.96], [8.48, 3.18, 6.84], [2.37, 2.28, 9.35], [7.35, 6.33, 5.92], [8.35, 8.22, 4.57], [9.49, 10.13, 3.02], [8.2, 0.14, 8.78], [7.3, 2.55, 9.42], [3.87, 1.59, 2.59], [2.66, 4.82, 9.69], [3.38, 7.23, 9.66], [5.14, 1.17, 10.55], [5.13, 4.12, 10.11], [10.58, 3.76, 1.03], [9.82, 2.11, 3.36], [2.41, 6.33, 1.3], [0.92, 2.32, 6.88], [4.68, 1.78, 8.18], [8.09, 1.01, 4.59], [0.73, 8.88, 1.59], [3.97, 2.92, 4.85], [7.52, 5.37, 8.33], [10.51, 6.64, 4.62], [2.2, 0.09, 7.68], [3.38, 9.71, 2.95], [1.34, 1.1, 1.8], [0.49, 10.49, 9.7], [8.86, 1.14, 0.71], [6.5, 2.49, 1.75]]}}, "density": {"method": "The volume that VASP's r²SCAN+rVV10 gave after the learned potential's quench.", "known_error": "It was 4% from the measured density (root mean square) in 45 oxide glasses and dense films.", "g_per_cm3": 6.65}, "thermal_conductivity": {"method": "Calculated by the harmonic theory of Allen and Feldman, in r²SCAN+rVV10 without spin, by our plane-wave PAW DFT code. That relaxed the cell's atoms again at its volume, to 0.003 eV/Å, and found its force constants by perturbation theory, at 500 eV and Γ. They were interpolated to 4×4×4 wavevectors, with the long-ranged forces of the Born charges. A mode's diffusivity sums its couplings to the others by the heat flux, and we gave that sum's delta function a Gaussian's standard deviation of 1.4 meV, which is four spacings of the lower half of the modes. The modes have Bose–Einstein statistics, and the structure is frozen at every temperature. Anharmonicity, the long free paths of sound waves, any electrons' heat and a film's interfaces are left out.", "known_error": "It usually reads low, and it failed its check on films. For about 55 bulk oxide glasses at room temperature, it gave a median 0.8 of the measured value, and 0.65 to 1.1 for eight in ten. About a quarter of those were measured as diffusivities, which we multiplied by our own heat capacities. For 19 oxide and nitride films the median was 0.8 too, but that range was 0.5 to 1.6, and it predicted the changes between one laboratory's films no better than assuming none. In–Zn and In–Ga–Zn oxides read 0.45 to 0.75, and no oxide of Hf or Zr could be checked. Other temperatures are nearly unchecked, and the cold values can be much lower still, as Si₃N₄'s was at 100 K.", "at_300_k_w_per_m_k": 0.749, "along_x_y_and_z_at_300_k_w_per_m_k": [0.71, 0.764, 0.775], "by_temperature_w_per_m_k": {"100 K": 0.33, "150 K": 0.475, "200 K": 0.591, "250 K": 0.681, "300 K": 0.749, "400 K": 0.839, "500 K": 0.891, "600 K": 0.923}}, "dielectric_response": {"method": "Perturbation theory in r²SCAN+rVV10 by our DFT code, on a shifted 2×2×2 mesh, with the ions' part from the harmonic modes at Γ. One soft mode can dominate that part in a cell.", "known_error": "These weren't themselves checked against measurements. In 356 oxide cells both constants were a median 2% above those of a method in VASP, whose static constant erred by about 25% against measured oxides. That one was 1.6 to 1.8 times too high for five of nine films with much La or Zr, and only 0.4 to 0.6 of the four highest measured constants, those of Nb₂O₅, SrTa₂O₆, LaLuO₃ and a bismuth borate.", "electronic_dielectric_constant": 4.5, "static_dielectric_constant": 15.1, "mean_born_charges_e": {"Al": 2.79, "Hf": 4.47, "N": -2.75, "O": -2.33}}, "run_times": ["r²SCAN+rVV10 relaxation, perturbation theory with a field and Allen–Feldman sums in our DFT code (97 atoms): 565 s on 16 vCPUs (AMD EPYC)."]}